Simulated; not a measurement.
{"formula": "Ti6IrPt", "space_group": "Pm-3", "property": "electric field gradients and quadrupole couplings", "method": {"name": "r²SCAN", "program": "dft", "known_error": "In our tests on 74 crystals, none a known magnet or with a U, 83 quadrupole couplings lay typically 10% from the measured ones, but small ones can be far off, and in four salts with nearly degenerate d orbitals Fe's Mössbauer splittings were mostly 1.6 to 3 times too large."}, "notes": ["The gradients are for atoms at rest. Vzz is the tensor's principal value of largest size. A coupling is the size of eQVzz/h, for the isotope's tabulated quadrupole moment Q (Stone, IAEA, INDC(NDS)-0833, 2021).", "Spin–orbit coupling is left out, which can move the gradients at and beside Ir and Pt. In our tests it moved some heavy elements' by next to nothing, and Bi's in Bi₂Se₃ by over half."], "caution": "Some of these results are doubtful; see the notes after them.", "structure": {"cell": {"a": 5.018}, "sites": [["Ti", "6f", 0.2488, 0, 0.5], ["Ir", "1a", 0, 0, 0], ["Pt", "1b", 0.5, 0.5, 0.5]], "relaxed_in": "r²SCAN", "starting_structure": "a calculated one from the Open Quantum Materials Database"}, "values": {"sites": {"Ti": {"Vzz_1e21_V_per_m2": 5.42, "asymmetry": 0.21, "Vzz_axis": "along ⟨100⟩ (towards a neighbouring Ti)", "isotope": "49Ti", "quadrupole_coupling_size_MHz": 32.4, "highest_NQR_line_MHz": 6.9}, "Ir": {"Vzz_1e21_V_per_m2": null}, "Pt": {"Vzz_1e21_V_per_m2": null}}}, "ground_state": {"method": "r²SCAN", "program": "dft", "energy_above_hull_meV_per_atom": 0, "magnetic_order": "ferrimagnetic"}, "notes_on_the_results": {"notes": ["In 10²¹ V/m², Vzz comes out as +0.44 (asymmetry 0.89) at Ir and +0.53 (asymmetry 0.57) at Pt. That isn't given as a value, since this run lacks the harder PAW data that we use for that element.", "The gradients are those of the magnetic state, whose order, uneven filling of the orbitals or slight distortion can give a site a gradient or an asymmetry that the structure's symmetry forbids. Where it makes a site's atoms differ, the largest is given. Vzz runs from +5.14 to +5.42 at Ti. An NQR line leaves out the hyperfine field of that order, which would split it.", "Where the asymmetry is near 1, Vzz's sign and axis say little.", "The remaining notes are on the crystal's structure and ground state.", "DFT often gives a metal weak moments that the real one lacks, so this one's may not be real."]}, "run_times": {"this_property": ["r²SCAN single point with electric field gradients, 2 runs (8 atoms, spin-polarised): 60 s (1,458 k-points) and 1.9 min (3,456 k-points) on 16 vCPUs (AMD EPYC)."]}}